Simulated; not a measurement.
{"property": "XPS core-level shifts at a defect", "host": "wurtzite AlN", "formula": "AlN", "space_group": "P6_3mc", "defect": "Hf on a site of Al next to Si on a site of Al", "symbol": "Hf_Al–Si_Al(0)", "charge": 0, "series": ["Core-level shifts of Hf in wurtzite AlN", "Core-level shifts of Si in wurtzite AlN", "Core-level shifts of the host's atoms around a guest on a site of Al next to Si on a site of Al in wurtzite AlN"], "method": "Every value is calculated by DFT, and not measured, in the plane-wave PAW program VASP 6.6.1. The cell has 160 sites, on a lattice from r²SCAN in our DFT code, with one mean-value k-point, a cutoff of 410 eV and the PAW files Al_GW, Hf_sv_GW, N and Si_GW. The start is the lowest state of this charge in an earlier search of many sites, shapes and spins, in r²SCAN and HSE06. Its relaxation is in the meta-GGA r²SCAN, as a closed shell. That state's bonds, charges and core levels are used to choose at most three atoms, within 5.5 Å of the defect. On that structure, r²SCAN, the screened hybrid HSE06 and the GGA PBEsol give each one's binding energy as the difference of two total energies (ΔSCF), without and with a whole core hole. Its electron leaves the cell, the valence electrons relax, and the atoms and the other core electrons are held. The hole has no spin, and there is no spin–orbit coupling. Such an energy holds a constant of the PAW file, so only its shift is given, from a reference in the same supercell. Our own code aligns each cell with the perfect one by its far atoms' core levels, and takes out the potential of a charged defect's images, as Kumagai and Oba's point charges (Phys. Rev. B 89, 195205) in the crystal's calculated static permittivity. Bader charges are from critic2, with the smooth valence density summed in the whole density's basins, so they can differ from all-electron ones. The warm-ups start from neutral atoms' density, which in a charged cell draws a harmless warning from VASP's mixer (BRMIX).", "definitions": "A positive shift is to a higher binding energy. It's that between two peaks of one sample, with one Fermi level, in the limit of few defects. A defect that moves the Fermi level also moves all the peaks together, which isn't counted. A charged defect's own potential is counted, with no screening by free carriers or by a nearby defect of the other sign. The initial-state part is from the Kohn–Sham core level in the ground state, and the screening part is the rest, which is negative where the electrons screen the hole better than at the reference. The final state is the one that an SCF with a closed shell reached, and there are no satellites, widths or intensities. Few atoms lie beside a dilute defect, so a shift doesn't show that its peak could be seen. A small v is a vacancy.", "lab_check": "This method missed its lab check, whose mark was a mean miss of 25%. On 36 shifts of a host's atom with one or two known bonds changed, r²SCAN's mean miss was 0.63 eV, or 56% of the measured shifts' mean size (59% in HSE06 and 52% in PBEsol). Of the 34 that were measured at 0.3 eV or more, it gave 33 the right sign and 1 almost no shift, but it gave the smaller shift of Si–H in silicon the wrong sign. All are lines of O, C, Si, Ge or As, so no metal's line was checked, and none was measured at a lone defect in a bulk crystal. They are of the same bond at a surface, at an interface or in a film, where its strain, screening and charge differ. Our shift was too large in 13 of the 14 where our defect was charged (mostly O–H), and too small in 15 of the 22 where it was neutral. On 6 shifts between two forms of a guest, mostly in heavily doped or implanted samples, r²SCAN's mean miss was 2.55 eV (89%), with every sign right. Most of that miss is from two shifts in SiO₂ between forms of opposite charge, which it made about 2.5 times too large.", "known_error": "In our tests in r²SCAN, a cell about twice as large moved 35 shifts at 16 charged defects by a mean 0.02 eV (1.5% of their mean size) and at most 0.08, and 12 shifts at 6 neutral ones by a mean 0.04 eV (6%) and at most 0.15, at a deep defect in silicon. A cutoff of 600 eV with harder PAW files for the light elements moved 20 shifts by a mean 0.01 eV (0.7%). Like atoms' core levels in the perfect cells differ by up to 0.04 eV, and mostly by under 0.01, so a shift of under 0.1 eV means little. Searching 61 defects again, with three times the random moves, found a lower state at 7 of their 183 stable charges (4%).", "notes": ["In our tests on a few gas molecules, this PAW file for Hf, with its frozen core, made Hf 4f shifts from the HfO₂ molecule's line about 0.3 eV (19%) larger than all-electron ΔSCF's in PySCF.", "In our tests on a few gas molecules, the frozen core of this PAW file for Si made Si 2p shifts about 10% larger than all-electron ΔSCF's in PySCF with bonds to F or Cl, and about 20% with bonds to O."], "lines": [{"line": "Hf 4f", "atom": "Hf1", "which": "the defect's own Hf", "neighbours_in_r²SCAN": "4 N at 2.02 to 2.17 Å", "Bader_charge_in_r²SCAN_e": 2.05, "against": "the line of Hf_Al(+1) in the same crystal", "shift_eV": {"r²SCAN": -1.39, "HSE06": -1.42, "PBEsol": -1.26}, "agreement_between_methods": "The three methods agree on the sign. They span 0.16 eV, or 12% of their mean size.", "parts_in_r²SCAN_eV": {"initial_state": -1.18, "screening": -0.21}, "alignment_and_images_included_in_r²SCAN_eV": -0.4, "reference_sites_in_r²SCAN": [{"neighbours": "5 N at 2.02 to 2.92 Å", "Bader_charge_e": 2.23}]}, {"line": "Si 2p", "atom": "Si2", "which": "the defect's own Si", "neighbours_in_r²SCAN": "4 N at 1.82 to 2.10 Å", "Bader_charge_in_r²SCAN_e": 1.99, "against": "the line of Si_Al(+1) in the same crystal", "shift_eV": {"r²SCAN": -1.83, "HSE06": -1.78, "PBEsol": -1.7}, "agreement_between_methods": "The three methods agree on the sign. They span 0.13 eV, or 7% of their mean size.", "parts_in_r²SCAN_eV": {"initial_state": -1.34, "screening": -0.49}, "alignment_and_images_included_in_r²SCAN_eV": -0.33, "reference_sites_in_r²SCAN": [{"neighbours": "4 N at 1.78 Å", "Bader_charge_e": 3.02}]}, {"line": "N 1s", "atom": "N4", "which": "the N whose bonds the defect changes most, or one of several such, which is on or near a site of its own, 1.8 Å from the nearest part of the defect", "neighbours_in_r²SCAN": "1 Si at 1.83 Å, 2 Al at 1.85 to 1.87 Å and 1 Hf at 2.10 Å", "Bader_charge_in_r²SCAN_e": -2.21, "against": "the line of N in the perfect crystal", "shift_eV": {"r²SCAN": -0.24, "HSE06": -0.23, "PBEsol": -0.19}, "agreement_between_methods": "The three methods agree on the sign. They span 0.05 eV, or 23% of their mean size.", "parts_in_r²SCAN_eV": {"initial_state": 0.12, "screening": -0.36}, "alignment_and_images_included_in_r²SCAN_eV": 0.09, "reference_sites_in_r²SCAN": [{"neighbours": "4 Al at 1.89 to 1.90 Å", "Bader_charge_e": -2.4}]}], "structure_in_r²SCAN": {"shape": "One Hf lies on a 4-fold site of Al, with 4 N at 2.02 to 2.17 Å. One Si lies 0.36 Å from a 4-fold site of Al, with 4 N at 1.82 to 2.10 Å. Those two atoms are 2.66 Å apart.", "largest_force_eV_per_Å": 0.02, "triplet_above_the_closed_shell_at_this_structure_and_k_point_eV": 1.17, "nearest_and_most_shifted_atoms": {"columns": "atom, x, y and z (Å from the defect's middle), Bader charge (e), and initial-state shift (eV; Al 2p, Hf 4f, N 1s and Si 2p) from its own site in the perfect crystal, or for one of the defect's own atoms from its reference", "rows": ["Hf1 -0.620 1.177 -0.066 +2.05 -1.18", "Si2 0.620 -1.176 0.066 +1.99 -1.34", "N3 -0.550 -2.354 -0.686 -2.39 +0.08", "N4 1.182 0.357 -0.768 -2.21 +0.12", "N5 0.949 -1.383 1.863 -2.38 +0.37", "N6 -2.370 0.411 -0.728 -2.19 -0.05", "N7 -0.639 1.368 1.999 -2.22 +0.23", "N8 2.359 -2.187 -0.553 -2.33 +0.03", "N9 -0.610 3.264 -0.651 -2.27 -0.10", "Al10 -2.040 -1.319 0.010 +2.38 -0.02", "Al11 0.930 0.424 2.492 +2.40 +0.27", "Al12 -0.633 -2.258 2.481 +2.40 +0.10", "N13 -0.615 1.339 -3.057 -2.40 +0.39", "Al14 -2.227 0.427 -2.595 +2.40 +0.06", "Al15 -0.607 -2.276 -2.569 +2.40 -0.02", "Al16 -2.203 0.425 2.514 +2.40 +0.11", "Al17 -0.604 -4.092 -0.035 +2.40 -0.15", "N18 2.469 1.331 1.856 -2.40 +0.19", "N19 4.084 0.449 -0.623 -2.40 -0.14", "Al20 -0.621 1.347 -4.998 +2.40 +0.22"]}, "references": {"Hf_Al(+1)": "One Hf lies on a 4-fold site of Al, with 5 N at 2.02 to 2.92 Å.", "Si_Al(+1)": "One Si lies on a 4-fold site of Al, with 4 N at 1.78 Å."}, "primitive_cell_Å": ["3.1071 0.0000 0.0000", "-1.5536 2.6908 0.0000", "0.0000 0.0000 4.9789"], "supercell_matrix": [[-4, 0, 0], [1, -2, 2], [2, 5, 0]], "nearest_image_Å": 12.4}, "run_times": ["r²SCAN relaxation in VASP, with core levels and a triplet's single point, 3 runs (160 atoms): 323 to 933 s each on 16 vCPUs (AMD EPYC, Intel Xeon).", "r²SCAN relaxation of the perfect cell in VASP, with core levels (160 atoms): 205 s on 16 vCPUs (AMD EPYC).", "r²SCAN single point in VASP, and its Bader charges in critic2, 4 runs (160 atoms): 183 to 258 s each on 16 vCPUs (AMD EPYC, Intel Xeon).", "r²SCAN single points without a core hole and with each, in VASP, from a semilocal warm-up, 4 runs (160 atoms): 305 to 614 s each on 16 vCPUs (AMD EPYC, Intel Xeon).", "HSE06 single point without a core hole, in VASP, from a semilocal warm-up, 4 runs (160 atoms): 424 to 660 s each on 16 vCPUs (AMD EPYC, Intel Xeon).", "HSE06 single point with a core hole, in VASP, from a semilocal warm-up, 6 runs (160 atoms): 400 to 740 s each on 16 vCPUs (AMD EPYC, Intel Xeon).", "PBEsol single points without a core hole and with each, in VASP, from a semilocal warm-up, 4 runs (160 atoms): 100 to 193 s each on 16 vCPUs (AMD EPYC, Intel Xeon).", "PBEsol single point without a core hole, in VASP, from a semilocal warm-up (160 atoms): 59 s on 16 vCPUs (Intel Xeon)."]}